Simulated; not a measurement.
{"formula": "VPd12Bi3", "space_group": "P4/mmm", "property": "plasma frequency and Fermi velocity", "method": {"name": "r²SCAN", "program": "The DFT code and BoltzTraP2 26.3.1", "known_error": "In our tests on 28 metals, its plasma frequencies missed the measured ones by 13% in the median and were mostly too high, most of all in the magnets Fe and FeSn, at 1.7 and 2.6 times the measured."}, "notes": ["BoltzTraP2 interpolated the bands from 1309 irreducible k-points. The sums over the Fermi surface are at 300 K, without spin–orbit coupling. The plasma frequency is Drude's, unscreened. All electrons are taken to have one mean free path λ, which isn't calculated. Correlations that make electrons heavier are left out.", "These are the figures of the magnetic order that is given, and can change much with that order.", "The remaining notes are on the crystal's structure and ground state.", "r²SCAN can give a metal moments that are too large, or that the real one lacks, and can choose the wrong order."], "caution": "The crystal's structure or ground state is in some doubt; see the notes after the results.", "structure": {"cell": {"a": 4.05, "c": 16.193}, "sites": [["V", "1a", 0, 0, 0], ["Pd", "1c", 0.5, 0.5, 0], ["Pd", "1d", 0.5, 0.5, 0.5], ["Pd", "2h", 0.5, 0.5, 0.2461], ["Pd", "4i", 0, 0.5, 0.1139], ["Pd", "4i", 0, 0.5, 0.372], ["Bi", "1b", 0, 0, 0.5], ["Bi", "2g", 0, 0, 0.2403]], "relaxed_in": "r²SCAN", "starting_structure": "a calculated one from the Alexandria database"}, "values": {"plasma_frequency_eV": 2.69, "rms_fermi_velocity_1e5_m_per_s": 2.99, "resistivity_times_mean_free_path_1e-16_ohm_m2": 23.1, "lowest_plasma_frequency_eV": 2.17, "highest_plasma_frequency_eV": 2.91, "resistivity_times_mean_free_path_along_best_axis_1e-16_ohm_m2": 20.3, "resistivity_times_mean_free_path_along_worst_axis_1e-16_ohm_m2": 32.2, "spin_polarisation_of_current_percent": 0}, "ground_state": {"method": "r²SCAN", "program": "dft", "energy_above_hull_meV_per_atom": 21, "magnetic_order": "ferromagnetic", "kind_of_order_is_decided_in_this_method": false}, "notes_on_the_results": {"notes": ["The plasma frequency is 2.91 eV in the ab plane and 2.17 along c, with a root mean square of 2.69.", "The resistivity times λ is 20.3 × 10⁻¹⁶ Ω m² in the ab plane and 32.2 along c, with a harmonic mean of 23.1.", "The mean plasma frequency is 1.90 eV for the majority spin and 1.90 eV for the minority spin, which add in squares. In these sums the two spins have 0.32 and 0.19 states per eV and atom, with root-mean-square velocities of 2.67 and 3.47 × 10⁵ m/s. With one relaxation time, the current's spin polarisation is 0%.", "The remaining notes are on the crystal's structure and ground state.", "The magnetic order is undecided, since the lowest states are too close to rank with confidence.", "Spin–orbit coupling takes the ground state's density of states at the Fermi level from 0.52 to 0.65 per eV per atom."]}, "run_times": {"this_property": ["r²SCAN single point with band energies, 18 runs (16 atoms, 1,024 k-points, spin-polarised): from 45 s (bands at 90 k-points) to 2.5 min (bands at 262 k-points) on 16 vCPUs, summing to 29 min.", "BoltzTraP2, band interpolation and Boltzmann transport, 5 runs (16 atoms, 24 bands): from 4 s (40 irreducible k-points) to 19 s (1,309 irreducible k-points) on 4 vCPUs (AMD EPYC), summing to 47 s.", "Together these used 7.8 vCPU-hours."]}}